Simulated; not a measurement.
{"formula": "Cu2AgZn", "space_group": "Pmmn", "property": "plasma frequency and Fermi velocity", "method": {"name": "r²SCAN", "program": "The DFT code and BoltzTraP2 26.3.1", "known_error": "In our tests on 28 metals, its plasma frequencies missed the measured ones by 13% in the median and were mostly too high, most of all in the magnets Fe and FeSn, at 1.7 and 2.6 times the measured."}, "notes": ["BoltzTraP2 interpolated the bands from 5808 irreducible k-points. The sums over the Fermi surface are at 300 K, without spin–orbit coupling. The plasma frequency is Drude's, unscreened. All electrons are taken to have one mean free path λ, which isn't calculated. Correlations that make electrons heavier are left out."], "structure": {"origin_choice": 2, "cell": {"a": 4.306, "b": 5.304, "c": 4.705}, "sites": [["Cu", "4e", 0.25, 0.0014, 0.1538], ["Ag", "2a", 0.25, 0.25, 0.6533], ["Zn", "2b", 0.25, 0.75, 0.6895]], "relaxed_in": "r²SCAN", "starting_structure": "a calculated one from the Open Quantum Materials Database"}, "values": {"plasma_frequency_eV": 8.33, "rms_fermi_velocity_1e5_m_per_s": 11.7, "resistivity_times_mean_free_path_1e-16_ohm_m2": 8.59, "lowest_plasma_frequency_eV": 7.76, "highest_plasma_frequency_eV": 9.34, "resistivity_times_mean_free_path_along_best_axis_1e-16_ohm_m2": 6.96, "resistivity_times_mean_free_path_along_worst_axis_1e-16_ohm_m2": 9.84}, "ground_state": {"method": "r²SCAN", "program": "dft", "energy_above_hull_meV_per_atom": 74, "magnetic_order": "none"}, "notes_on_the_results": {"notes": ["The plasma frequency is 9.34 eV along a, 7.80 along c and 7.76 along b, with a root mean square of 8.33. On their own k-mesh, these sums have 0.26 states per eV and atom at the Fermi level.", "The resistivity times λ is 6.96 × 10⁻¹⁶ Ω m² along a, 9.59 along b and 9.84 along c, with a harmonic mean of 8.59."]}, "run_times": {"this_property": ["r²SCAN single point with band energies (8 atoms, 420 k-points, bands at 128 k-points): 30 s on 4 vCPUs (Intel Xeon).", "r²SCAN single point with band energies, 14 runs (8 atoms, 420 k-points): from 8 s (bands at 320 k-points) to 27 s (bands at 968 k-points) on 16 vCPUs, summing to 3.3 min.", "BoltzTraP2, band interpolation and Boltzmann transport, 4 runs (8 atoms, 6 bands): from 10 s (784 irreducible k-points) to 31 s (2,160 irreducible k-points) on 4 vCPUs (AMD EPYC), summing to 66 s.", "BoltzTraP2, band interpolation and Boltzmann transport (8 atoms, 6 bands, 5,808 irreducible k-points): 2.4 min on 32 vCPUs (AMD EPYC).", "Together these used 2.2 vCPU-hours."]}}